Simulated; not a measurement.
{"formula": "CsGeCl3", "space_group": "R3m", "property": "relaxed structure and ground state", "method": {"name": "revPBE+D3", "program": "dft", "in_general": "The crystal is relaxed with density functional theory in a plane-wave PAW code, using revPBE+D3, with spin. That is revPBE, a GGA functional, with the D3(BJ) correction for dispersion forces. DFT starts from a learned potential's guess (PET-MAD or PET-OMat) where that lies near the starting structure, and from the starting structure too where the guess goes far. A few collinear magnetic orders are tried wherever a moment survives, and the relaxation keeps the starting symmetry unless such an order lowers it. All this is at 0 K, for perfectly ordered crystals, without zero-point energy, spin–orbit coupling or a Hubbard U."}, "structure": {"cell": {"a": 7.675, "c": 9.513}, "sites": [["Cs", "3a", 0, 0, 0], ["Ge", "3a", 0, 0, 0.4867], ["Cl", "9b", 0.154, 0.846, 0.3516]], "relaxed_in": "revPBE+D3", "starting_structure": "a calculated one from the Materials Project", "before_relaxation": {"space_group": "R3m", "cell": {"a": 7.694, "c": 9.535}, "sites": [["Cs", "3a", 0, 0, 0], ["Ge", "3a", 0, 0, 0.4829], ["Cl", "9b", 0.1506, 0.8494, 0.351]]}}, "values": {"volume_Å3_per_atom": 32.35, "density_g_per_cm3": 3.2, "formation_energy_eV_per_atom": -1.513, "band_gap_eV": 1.96, "least_direct_gap_eV": 1.96, "magnetic_order": "none"}, "notes_on_the_results": {"notes": ["Relaxed CsGeCl₃: space group R3m, 5 atoms in the primitive cell, 32.35 Å³ per atom, 3.20 g/cm³", "Neighbours: Cs has 12 Cl (3 at 3.83, 6 at 3.85 and 3 at 3.92 Å) [CsCl₁₂ cuboctahedron]. Ge has 6 Cl (3 at 2.42 and 3 at 3.04 Å) [GeCl₃ trigonal pyramid]. Cl has 2 Ge at 2.42 and 3.04 Å (174° apart) and 4 Cs (1 at 3.83, 2 at 3.85 and 1 at 3.92 Å).", "Formation energy: −1.513 eV per atom, from bcc Cs (space group Im-3m), Ge (space group Fd-3m) and Cl₂ molecules.", "Magnetism: no moments survive from a start with parallel spins.", "Band gap (revPBE+D3): 1.96 eV, direct, at the zone-boundary point k = (0, 0, 1.5). Here k is in the reciprocal axes of the conventional cell."]}, "run_times": {"this_calculation": ["revPBE+D3 single point, 2 runs (5 atoms): 5 s (54 k-points, spin-polarised) and 5 s (256 k-points) on 4 vCPUs (AMD EPYC).", "revPBE+D3 relaxation (5 atoms, 54 k-points, 5 steps): 5 s on 4 vCPUs (AMD EPYC).", "revPBE+D3 single point with band energies, 4 runs (5 atoms, 54 k-points): from 4 s (bands at 17 k-points) to 6 s (bands at 69 k-points) on 4 vCPUs (AMD EPYC), summing to 18 s.", "s-dftd3, D3 dispersion energies at several volumes (5 atoms): 1 s on 4 vCPUs (Intel Xeon).", "Together these used 2.3 vCPU-minutes."]}}